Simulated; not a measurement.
{"material": "amorphous Hf₅₈La₂₇Al₁₅ oxide", "family": "amorphous high-κ oxides", "design": {"base": "Hf", "second": "Al", "second_percent": 15, "third": "La", "third_percent": 27, "fourth": null, "fourth_percent": 0, "nitrogen": 0}, "nominal_atomic_percent": {"Al": 5.38, "Hf": 20.79, "La": 9.68, "O": 64.16}, "method": "One cell of this glass, which learned potentials quenched from the melt and DFT then relaxed. One cell's values scatter about the glass's. Springs kept the hot anions from pairing. So fast a quench leaves more disorder than a real glass has, and the composition may really crystallise or unmix. VASP then calculated the cells in r²SCAN+rVV10 at one k-point, without spin. A cell counts as relaxed if no force is over 0.15 eV/Å. A learned potential proposes how the ions follow a strain or a field, and directions in which it slides are pinned. That can leave one cell's modulus a fifth too high. The moduli are Voigt's averages, an upper bound. Neighbours are counted within 1.32 times the cation's usual distance to its three nearest anions, and their means are over the cations. The mean bond length averages each kind of bond's median. The formation energy is from the elements' crystals and molecules, whose runs had their own cutoff and k-meshes, with no correction. The electrons' responses are plain r²SCAN's. The spectrum is of independent electrons on a finer mesh, with the empty bands raised by HSE06's shift. Tauc's line is fitted where α is 30,000 to 200,000 per cm, and no gap is given where it ends well below the cells' lowest transitions. The index is at 633 nm, from ε∞ in a finite field, with that spectrum's dispersion.", "check_against_measurements": {"summary": "Against measurements on dense films and bulk glasses of oxides and oxynitrides, this method's mean error, and its root-mean-square error in a change, were: density 1% low and 5% (45 cases); Young's modulus 18% low and 21% (29 cases); index 1% high and 3% (34 cases); dielectric constant κ 3% low and 37% (76 cases); Tauc gap 13% low and 23% (31 cases, and 1 with no value). Over amorphous materials of all sorts, they were 1% high and 2% for 50 bond lengths, and 1% high and 13% for 53 coordination numbers. No formation energy or thermal conductivity was compared.", "properties": {"density": {"bar": "met", "least_change_taken_as_resolved": "12%"}, "Young's modulus": {"bar": "missed, with an error in a change of 21% (23% among films), against a bar of 11% and 64% for predicting no change", "least_change_taken_as_resolved": "26%"}, "refractive index": {"bar": "missed, with an error in a change of 4.1% among films, against a bar of 3.5% and 19% for predicting no change", "least_change_taken_as_resolved": "7%"}, "dielectric constant κ": {"bar": "missed, with an error in a change of 37% (45% among films), against a bar of 15% and 90% for predicting no change", "least_change_taken_as_resolved": "57%"}, "Tauc gap": {"bar": "missed, with an error in a change of 23%, against a bar of 9% and 39% for predicting no change", "least_change_taken_as_resolved": "26%"}, "mean bond length": {"bar": "missed, with an error in a change of 2.7% among films, against a bar of 2% and 22% for predicting no change", "least_change_taken_as_resolved": "4%"}, "mean coordination number": {"bar": "missed, with an error in a change of 13% (15% among films), against a bar of 10% and 69% for predicting no change", "least_change_taken_as_resolved": "17%"}}}, "atoms_in_the_cell": {"Al": 5, "Hf": 21, "La": 9, "O": 63}, "density_g_per_cm3": 7.787, "youngs_modulus_gpa": 127.8, "mean_coordination": 6.343, "mean_bond_length_angstrom": 2.199, "formation_energy_ev_per_atom": -3.694, "static_dielectric_constant": 19.605, "refractive_index": 2.021, "tauc_gap_ev": 5.525, "bulk_modulus_gpa": 110.447, "shear_modulus_gpa": 48.885, "electronic_dielectric_constant": 3.977, "hse06_gap_between_levels_at_gamma_ev": 5.333, "failures": [], "structure_from_the_learned_potential": {"cubic_cell_side_angstrom": 10.966, "positions_angstrom": {"Al": [[10.883, 6.46, 9.722], [10.855, 1.611, 3.494], [2.176, 8.063, 7.215], [9.432, 5.268, 7.878], [0.19, 7.236, 5.001]], "Hf": [[3.563, 3.812, 4.233], [0.47, 0.308, 7.216], [0.866, 8.997, 2.222], [8.725, 8.369, 7.249], [6.9, 8.34, 4.126], [6.172, 5.147, 5.456], [5.054, 7.691, 7.218], [6.468, 5.209, 9.154], [8.726, 7.156, 1.187], [9.196, 5.02, 4.196], [6.596, 10.8, 7.237], [6.948, 8.652, 9.841], [8.647, 3.184, 1.318], [4.538, 9.598, 1.403], [9.338, 2.527, 5.98], [3.019, 2.094, 1.699], [1.423, 9.723, 9.883], [3.391, 4.005, 10.12], [9.883, 9.851, 4.599], [0.891, 5.247, 1.747], [3.074, 7.131, 10.66]], "La": [[1.338, 4.513, 6.632], [6.083, 1.834, 10.719], [9.02, 10.668, 1.282], [5.873, 5.371, 1.469], [4.116, 2.169, 7.307], [6.538, 1.659, 4.122], [3.52, 7.332, 3.849], [3.151, 0.019, 4.589], [0.084, 2.667, 9.912]], "O": [[1.138, 7.694, 9.884], [2.772, 9.601, 2.63], [2.426, 4.163, 2.507], [10.857, 4.876, 8.874], [9.66, 6.972, 8.433], [4.451, 3.396, 0.812], [8.539, 5.097, 2.27], [1.587, 1.545, 2.995], [2.447, 3.519, 8.421], [4.221, 1.971, 3.435], [5.387, 5.601, 7.285], [6.237, 9.907, 0.313], [9.272, 1.739, 2.632], [7.878, 1.168, 6.225], [2.183, 2.469, 10.88], [7.799, 3.655, 4.949], [0.06, 5.943, 3.75], [9.539, 7.886, 5.336], [10.764, 10.692, 2.985], [4.551, 5.784, 10.237], [7.739, 6.26, 4.796], [8.849, 1.731, 10.879], [2.28, 0.522, 6.596], [7.227, 4.089, 10.821], [10.713, 3.682, 1.168], [8.691, 8.728, 10.915], [9.956, 9.93, 6.691], [6.856, 2.54, 2.011], [10.619, 2.269, 7.481], [9.848, 8.312, 2.402], [5.206, 0.382, 5.838], [7.943, 4.446, 8.075], [10.419, 3.23, 4.362], [5.216, 3.332, 5.537], [5.467, 7.204, 5.214], [3.164, 9.238, 10.723], [3.34, 7.36, 8.41], [1.291, 9.406, 7.886], [1.019, 6.943, 6.506], [9.873, 4.821, 6.252], [1.703, 7.184, 1.772], [10.507, 0.874, 5.2], [2.534, 2.885, 5.599], [0.849, 8.731, 4.345], [7.113, 7.42, 2.39], [3.427, 8.538, 6.048], [7.124, 9.011, 6.134], [8.061, 9.789, 8.534], [8.078, 10.045, 3.757], [5.132, 5.142, 3.674], [5.294, 9.336, 3.35], [5.482, 9.298, 8.362], [5.844, 1.037, 8.563], [1.992, 5.353, 10.887], [0.313, 9.958, 0.53], [4.198, 0.598, 1.064], [0.695, 0.524, 9.209], [5.143, 3.527, 9.137], [7.012, 7.249, 8.195], [2.823, 5.517, 5.041], [10.335, 6.208, 0.398], [7.081, 6.709, 10.695], [4.342, 7.483, 1.308]]}}, "structure_relaxed_by_dft": {"cubic_cell_side_angstrom": 10.941, "positions_angstrom": {"Al": [[10.844, 6.451, 9.707], [10.83, 1.62, 3.491], [2.167, 8.04, 7.194], [9.4, 5.252, 7.859], [0.188, 7.227, 4.988]], "Hf": [[3.574, 3.8, 4.222], [0.457, 0.302, 7.198], [0.859, 8.983, 2.213], [8.698, 8.339, 7.224], [6.872, 8.321, 4.124], [6.171, 5.129, 5.462], [5.056, 7.683, 7.187], [6.454, 5.195, 9.14], [8.709, 7.142, 1.204], [9.174, 5.014, 4.18], [6.601, 10.778, 7.226], [6.937, 8.628, 9.83], [8.63, 3.177, 1.303], [4.532, 9.58, 1.392], [9.317, 2.532, 5.967], [3.018, 2.101, 1.685], [1.417, 9.698, 9.854], [3.396, 4.002, 10.079], [9.863, 9.837, 4.578], [0.897, 5.238, 1.744], [3.077, 7.118, 10.617]], "La": [[1.318, 4.479, 6.585], [6.058, 1.811, 10.704], [8.98, 10.648, 1.279], [5.858, 5.348, 1.467], [4.106, 2.151, 7.291], [6.536, 1.632, 4.111], [3.495, 7.33, 3.832], [3.147, 0.036, 4.575], [0.096, 2.658, 9.875]], "O": [[1.132, 7.674, 9.866], [2.764, 9.587, 2.615], [2.433, 4.149, 2.496], [10.81, 4.863, 8.87], [9.619, 6.957, 8.426], [4.436, 3.403, 0.809], [8.498, 5.089, 2.255], [1.581, 1.552, 2.972], [2.429, 3.527, 8.388], [4.227, 1.959, 3.416], [5.366, 5.601, 7.275], [6.263, 9.911, 0.342], [9.225, 1.76, 2.665], [7.875, 1.155, 6.227], [2.192, 2.458, 10.832], [7.779, 3.646, 4.925], [0.06, 5.937, 3.732], [9.514, 7.88, 5.32], [10.736, 10.691, 2.967], [4.565, 5.776, 10.186], [7.735, 6.259, 4.808], [8.849, 1.716, 10.853], [2.278, 0.504, 6.598], [7.231, 4.068, 10.784], [10.683, 3.675, 1.161], [8.684, 8.705, 10.898], [9.906, 9.915, 6.672], [6.837, 2.49, 1.981], [10.6, 2.278, 7.46], [9.811, 8.311, 2.435], [5.212, 0.372, 5.827], [7.903, 4.428, 8.006], [10.42, 3.24, 4.362], [5.206, 3.324, 5.541], [5.45, 7.168, 5.19], [3.167, 9.232, 10.69], [3.332, 7.356, 8.394], [1.264, 9.375, 7.86], [1.007, 6.919, 6.494], [9.842, 4.821, 6.231], [1.702, 7.171, 1.784], [10.495, 0.875, 5.185], [2.53, 2.844, 5.566], [0.851, 8.725, 4.335], [7.086, 7.391, 2.397], [3.414, 8.52, 6.022], [7.046, 8.953, 6.153], [8.054, 9.757, 8.515], [8.034, 10.04, 3.779], [5.14, 5.117, 3.667], [5.267, 9.324, 3.348], [5.475, 9.262, 8.383], [5.815, 1.017, 8.543], [2.002, 5.345, 10.866], [0.302, 9.925, 0.523], [4.191, 0.599, 1.042], [0.685, 0.518, 9.188], [5.136, 3.505, 9.106], [6.993, 7.214, 8.192], [2.818, 5.496, 5.023], [10.321, 6.202, 0.417], [7.091, 6.686, 10.683], [4.341, 7.468, 1.292]]}}, "run_times": ["melt and quench on the learned potential PET-MAD-S 1.6 (with VASP's single points, to correct its pressure), 6 runs (98 to 103 atoms): 4,921 to 9,944 s each on 4 vCPUs (AMD EPYC, Intel Xeon).", "r²SCAN+rVV10 relaxation in VASP, 6 runs (98 to 103 atoms): 572 to 5,931 s each on 16 vCPUs (AMD EPYC, Intel Xeon).", "r²SCAN response to a field in VASP, 4 runs (98 to 103 atoms): 2,171 to 2,552 s each on 16 vCPUs (AMD EPYC, Intel Xeon).", "r²SCAN+rVV10 force constants in VASP, 4 runs (98 to 103 atoms): 1,109 to 1,394 s each on 16 vCPUs (AMD EPYC, Intel Xeon).", "r²SCAN+rVV10 elastic constants in VASP, 5 runs (98 to 103 atoms): 1,600 to 3,215 s each on 16 vCPUs (AMD EPYC, Intel Xeon).", "HSE06 levels in VASP, 4 runs (98 to 103 atoms): 255 to 431 s each on 16 vCPUs (AMD EPYC).", "r²SCAN optical spectrum in VASP, 4 runs (98 to 103 atoms): 577 to 1,321 s each on 16 vCPUs (AMD EPYC, Intel Xeon).", "r²SCAN+rVV10 elastic constants in VASP, with no result: 1,186 s on 16 vCPUs (Intel Xeon)."]}